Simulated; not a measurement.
{"formula": "MgCd3Se4", "space_group": "P-43m", "property": "surface energy and band edges", "of": {"face": "(2 1 0)", "terminations": ["half a plane of Cd, with half a plane of Se at 0.69 Å, Mg (out of MgCd) at 1.35 Å and 2 Se at 2.05 Å beneath it as cut", "Cd (out of MgCd), with half a plane of Se at 0.72 Å, half a plane of Cd at 1.35 Å and 2 Se at 2.02 Å beneath it as cut"]}, "method": {"name": "r²SCAN+rVV10 on a slab, with HSE06 for the band edges that are marked so", "program": "dft", "known_error": "In our tests on ten faces, ionisation energies were on average 0.4 eV off in HSE06 and 0.8 in r²SCAN, and up to 1.1 and 1.7 too low (MgO), and seven faces' affinities 0.3 and 0.4 eV off on average, and up to 0.9 and 1.2; the surface energy is untested."}, "notes": ["The cut isn't flat, but goes round some atoms.", "The cut breaks 8.5 Cd–Se (2.64 Å) and 1.2 Mg–Se (2.57 Å) bonds per nm², for the two new faces together.", "The slab's two sides differ, so its energy and stress are their means, and any pair of numbers is in the order of the terminations.", "The slab is bare and stoichiometric. A learned potential (PET-OMat) chose its cut and starting positions, from which r²SCAN+rVV10 relaxed it, with its middle held. A reconstruction may have been missed.", "The remaining notes are on the crystal's structure and ground state.", "The gap in r²SCAN+rVV10 is typically 20 to 30% too narrow, by our tests."], "caution": "Some of these results are doubtful; see the notes after them.", "values": {"mean_surface_energy_J_per_m2": 0.59, "ionisation_energy_eV": [5.85, 5.9], "electron_affinity_eV": [4.29, 4.35], "ionisation_energy_hse06_eV": [6.12, 6.16], "electron_affinity_hse06_eV": [4.08, 4.13], "mean_tensile_surface_stress_averaged_over_directions_N_per_m": 0.1, "outer_atoms_move_out_from_slab_middle_A": [{"Cd": -1.26}, {"Cd": -1.25}]}, "structure": {"cell": {"a": 6.057}, "sites": [["Mg", "1a", 0, 0, 0], ["Cd", "3c", 0, 0.5, 0.5], ["Se", "4e", 0.2446, 0.2446, 0.2446]], "relaxed_in": "r²SCAN+rVV10", "starting_structure": "a calculated one from the Open Quantum Materials Database", "slab": {"atoms": 48, "thickness_A": 16.3, "surface_cell": {"a": 6.06, "b": 13.54, "gamma": 90.0}}}, "ground_state": {"method": "r²SCAN+rVV10", "program": "dft", "energy_above_hull_meV_per_atom": 8, "magnetic_order": "none"}, "notes_on_the_results": {"notes": ["Relaxing moves Cd atoms by up to 1.4 Å, so the values are of a face that has rearranged, and may no longer end as it was cut."]}, "run_times": {"this_property": ["The learned potential PET-OMat, first guess at the structure, which DFT may not use (8 atoms): 8 s on 4 vCPUs (Intel Xeon).", "The learned potential PET-OMat, screening and relaxations of candidate slabs, 3 runs (at most 128 atoms): from 57 s (1 face) to 2.1 min (9 faces) on 16 vCPUs (AMD EPYC), summing to 4.7 min.", "r²SCAN+rVV10 single point, 10 runs: from 4 s (8 atoms, 4×4×4 k-mesh) to 3.0 min (40 atoms, 12 k-points, cell with vacuum) on 4 vCPUs, summing to 8.7 min.", "r²SCAN+rVV10 single point, 4 runs (cell with vacuum): from 24 s (40 atoms, 12 k-points) to 56 s (48 atoms, 8 k-points) on 16 vCPUs (AMD EPYC), summing to 2.4 min.", "r²SCAN+rVV10 relaxation in a fixed cell, 3 runs (cell with vacuum): from 17 s (32 atoms, 9 k-points, 2 steps) to 66 s (48 atoms, 6 k-points, 5 steps) on 16 vCPUs (AMD EPYC), summing to 1.9 min.", "r²SCAN+rVV10 relaxation in a fixed cell, 2 runs (6 k-points, cell with vacuum): 2.0 min (40 atoms, 4 steps) and 3.1 min (32 atoms, 6 steps) on 4 vCPUs (Intel Xeon 6975P-C).", "r²SCAN+rVV10 relaxation in a fixed cell (24 atoms, 9 k-points, cell with vacuum, 4 steps): 4 s on one H100 GPU.", "r²SCAN+rVV10 single point with band energies, 3 runs (cell with vacuum): from 31 s (32 atoms, 16 k-points, bands at 11 k-points) to 2.2 min (48 atoms, 8 k-points, bands at 17 k-points) on 16 vCPUs (AMD EPYC), summing to 4.0 min.", "r²SCAN+rVV10 single point with band energies, 2 runs (8 atoms, bands at 1 k-point): 9 s (32 k-points) and 11 s (54 k-points) on 4 vCPUs.", "HSE06 single point (8 atoms, 54 k-points): 13 s on 16 vCPUs (AMD EPYC).", "HSE06 single point, 3 runs (cell with vacuum): from 6.4 min (24 atoms, 4 k-points) to 7.8 min (32 atoms, 2 k-points) on 16 vCPUs (AMD EPYC), summing to 21 min.", "Together these used 10 vCPU-hours and 4 s of an H100.", "These runs were for 3 cuts of its faces together."]}}